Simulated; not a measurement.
{"formula": "C16H12N8PdPtS4", "space_group": "C2/m", "property": "Bader charges", "method": {"name": "r²SCAN+rVV10, with Bader's analysis of the density", "program": "our DFT code", "known_error": "In our tests on over 100 crystals, our DFT code's and VASP's mean charges of an element differed by 0.01 e in the median, and by about 0.3 e at most, in perchlorates, where our DFT code's match a calculation with all the electrons."}, "notes": ["Sites are numbered by element in the order of the structure's list, and are given only where an element's atoms differ by 0.05 e or more.", "A Bader charge is not an oxidation state: in a salt it's usually smaller, and in an alloy it also counts how the atoms share the space.", "Our own script averages the atoms' charges, and gives any maximum of the density on a bond between two like atoms of a non-metal or metalloid to those atoms.", "The values leave out spin–orbit coupling."], "caution": "The crystal's structure or ground state is in some doubt; see the notes after the results.", "values": {"mean_charges_e": {"Pd": 0.37, "Pt": 0.7, "C": 0.56, "N": -1.39, "H": 0.11, "S": -0.06}, "charges_of_unlike_sites_e": {"C1": -0.04, "C2": -0.05, "C3": 0.9, "C4": 0.9, "C5": 0.37, "C6": 0.37, "C7": 1.0, "C8": 1.01, "N1": -1.29, "N2": -1.27, "N3": -1.5, "N4": -1.49}, "mean_basin_volumes_Å3": {"Pd": 16.7, "Pt": 18.1, "C": 9.5, "N": 20.0, "H": 6.5, "S": 29.0}}, "structure": {"cell": {"a": 19.835, "b": 6.393, "c": 9.002, "beta": 92.97}, "sites": [["Pd", "2a", 0, 0, 0], ["Pt", "2b", 0, 0.5, 0], ["C", "4i", 0.1223, 0, 0.2376], ["C", "4i", 0.1539, 0, 0.1044], ["C", "4i", 0.1604, 0, 0.3741], ["C", "4i", 0.225, 0, 0.1055], ["C", "4i", 0.2952, 0, 0.7527], ["C", "4i", 0.3807, 0, 0.4137], ["C", "4i", 0.4123, 0, 0.888], ["C", "4i", 0.4519, 0, 0.1849], ["N", "4i", 0.1902, 0, 0.4889], ["N", "4i", 0.2836, 0, 0.1081], ["N", "4i", 0.3604, 0, 0.8243], ["N", "4i", 0.4225, 0, 0.2918], ["H", "4i", 0.2989, 0, 0.6329], ["H", "4i", 0.4123, 0, 0.5168], ["H", "8j", 0.1508, 0.3599, 0.5921], ["H", "8j", 0.2322, 0.3615, 0.2143], ["S", "4i", 0.0353, 0, 0.2487], ["S", "4i", 0.1108, 0, 0.9329]], "relaxed_in": "r²SCAN+rVV10", "starting_structure": "a measured one from the Crystallography Open Database"}, "ground_state": {"method": "r²SCAN+rVV10", "program": "our DFT code", "energy_above_hull_meV_per_atom": 377, "magnetic_order": "none"}, "notes_on_the_results": {"notes": ["The basins leave out 5% of the cell, where the density is under 0.001 electrons per bohr³.", "The remaining notes are on the crystal's structure and ground state.", "Its volume ends 5% smaller than in the measured structure from which it began. The calculation leaves out thermal and zero-point expansion.", "In our tests on crystals of molecules, so narrow a gap in r²SCAN+rVV10 was typically 25 to 40% narrower than HSE06's."]}, "run_times": {"this_property": ["Our DFT code, r²SCAN+rVV10 single point with Bader charges (42 atoms, 72 k-points): 32 s on 16 vCPUs (AMD EPYC)."]}}